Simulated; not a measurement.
{"material": "amorphous Si₆₄Al₃₆ oxynitride with 32% N", "family": "silicate glasses and oxynitrides", "design": {"base": "Si", "second": "Al", "second_percent": 36, "third": null, "third_percent": 0, "fourth": null, "fourth_percent": 0, "nitrogen": 32}, "nominal_atomic_percent": {"Al": 14.01, "N": 19.54, "O": 41.53, "Si": 24.91}, "method": "One cell of this glass, which learned potentials quenched from the melt and DFT then relaxed. One cell's values scatter about the glass's. Springs kept the hot anions from pairing. So fast a quench leaves more disorder than a real glass has, and the composition may really crystallise or unmix. VASP then calculated the cells in r²SCAN+rVV10 at one k-point, without spin. A cell counts as relaxed if no force is over 0.15 eV/Å. A learned potential proposes how the ions follow a strain or a field, and directions in which it slides are pinned. That can leave one cell's modulus a fifth too high. The moduli are Voigt's averages, an upper bound. Neighbours are counted within 1.32 times the cation's usual distance to its three nearest anions, and their means are over the cations. The mean bond length averages each kind of bond's median. The formation energy is from the elements' crystals and molecules, whose runs had their own cutoff and k-meshes, with no correction. The electrons' responses are plain r²SCAN's. The spectrum is of independent electrons on a finer mesh, with the empty bands raised by HSE06's shift. Tauc's line is fitted where α is 30,000 to 200,000 per cm, and no gap is given where it ends well below the cells' lowest transitions. The index is at 633 nm, from ε∞ in a finite field, with that spectrum's dispersion.", "check_against_measurements": {"summary": "Against measurements on dense films and bulk glasses of oxides and oxynitrides, this method's mean error, and its root-mean-square error in a change, were: density 1% low and 5% (45 cases); Young's modulus 18% low and 21% (29 cases); index 1% high and 3% (34 cases); dielectric constant κ 3% low and 37% (76 cases); Tauc gap 13% low and 23% (31 cases, and 1 with no value). Over amorphous materials of all sorts, they were 1% high and 2% for 50 bond lengths, and 1% high and 13% for 53 coordination numbers. No formation energy or thermal conductivity was compared.", "properties": {"density": {"bar": "met", "least_change_taken_as_resolved": "12%"}, "Young's modulus": {"bar": "missed, with an error in a change of 21% (23% among films), against a bar of 11% and 64% for predicting no change", "least_change_taken_as_resolved": "26%"}, "refractive index": {"bar": "missed, with an error in a change of 4.1% among films, against a bar of 3.5% and 19% for predicting no change", "least_change_taken_as_resolved": "7%"}, "dielectric constant κ": {"bar": "missed, with an error in a change of 37% (45% among films), against a bar of 15% and 90% for predicting no change", "least_change_taken_as_resolved": "57%"}, "Tauc gap": {"bar": "missed, with an error in a change of 23%, against a bar of 9% and 39% for predicting no change", "least_change_taken_as_resolved": "26%"}, "mean bond length": {"bar": "missed, with an error in a change of 2.7% among films, against a bar of 2% and 22% for predicting no change", "least_change_taken_as_resolved": "4%"}, "mean coordination number": {"bar": "missed, with an error in a change of 13% (15% among films), against a bar of 10% and 69% for predicting no change", "least_change_taken_as_resolved": "17%"}}}, "atoms_in_the_cell": {"Al": 14, "N": 20, "O": 41, "Si": 25}, "density_g_per_cm3": 2.78, "youngs_modulus_gpa": 142.492, "mean_coordination": 4.154, "mean_bond_length_angstrom": 1.742, "formation_energy_ev_per_atom": -2.327, "static_dielectric_constant": 6.62, "refractive_index": 1.717, "tauc_gap_ev": 5.452, "bulk_modulus_gpa": 99.922, "shear_modulus_gpa": 56.44, "electronic_dielectric_constant": 2.894, "hse06_gap_between_levels_at_gamma_ev": 4.509, "failures": [], "structure_from_the_learned_potential": {"cubic_cell_side_angstrom": 10.641, "positions_angstrom": {"Al": [[0.192, 7.949, 9.506], [3.434, 10.112, 4.18], [2.507, 6.679, 0.895], [9.683, 9.752, 7.565], [2.721, 5.051, 4.884], [6.444, 8.13, 4.376], [4.013, 7.853, 6.292], [7.055, 5.162, 8.093], [5.407, 3.231, 2.647], [9.926, 0.011, 10.563], [0.137, 4.646, 5.618], [1.207, 1.056, 5.966], [10.253, 5.272, 9.752], [6.403, 0.684, 3.711]], "N": [[5.693, 2.21, 4.691], [3.971, 7.047, 1.919], [1.059, 2.277, 1.742], [8.351, 2.603, 5.587], [6.626, 0.927, 7.144], [6.446, 9.904, 4.81], [7.389, 3.317, 10.639], [8.583, 2.307, 8.317], [2.854, 1.036, 4.95], [5.749, 4.742, 1.691], [2.366, 6.599, 4.063], [6.073, 3.898, 7.04], [9.642, 3.192, 2.875], [6.06, 1.635, 1.785], [1.019, 0.549, 10.206], [8.99, 1.321, 0.804], [3.307, 4.651, 8.171], [10.125, 0.585, 6.606], [1.475, 5.817, 6.261], [10.105, 3.665, 10.524]], "O": [[10.628, 7.932, 4.987], [2.328, 2.756, 9.967], [9.878, 6.7, 0.005], [9.314, 7.406, 2.686], [8.125, 0.956, 3.456], [4.738, 3.446, 10.212], [4.285, 5.983, 6.085], [3.414, 0.958, 0.91], [9.626, 5.569, 4.76], [7.793, 9.28, 7.129], [1.322, 3.962, 4.294], [2.716, 5.199, 0.068], [3.157, 9.874, 8.969], [2.365, 8.546, 5.923], [6.063, 6.639, 3.572], [6.221, 5.469, 9.595], [0.026, 3.284, 6.707], [3.051, 7.319, 7.952], [6.478, 7.354, 1.107], [4.608, 7.828, 9.902], [0.834, 6.104, 8.794], [0.136, 1.67, 4.395], [8.028, 7.702, 4.913], [10.205, 8.954, 0.483], [6.743, 0.895, 9.937], [5.45, 9.783, 0.723], [4.694, 0.073, 3.054], [3.612, 3.65, 5.722], [0.671, 9.357, 8.388], [7.069, 8.521, 9.536], [7.152, 6.737, 7.445], [9.403, 7.979, 8.322], [4.406, 8.349, 4.482], [5.213, 8.95, 6.985], [1.044, 6.974, 1.769], [3.769, 3.154, 3.275], [8.886, 10.5, 9.032], [8.753, 4.864, 8.744], [1.999, 7.876, 10.221], [1.966, 0.996, 7.542], [2.488, 9.135, 3.096]], "Si": [[9.488, 2.14, 6.847], [6.394, 9.978, 6.448], [2.147, 5.887, 7.831], [4.488, 4.532, 6.89], [5.919, 8.39, 0.018], [0.664, 2.831, 3.293], [1.713, 0.004, 8.746], [9.349, 7.098, 4.323], [6.027, 4.33, 0.056], [5.551, 6.395, 2.081], [7.618, 0.916, 8.583], [3.288, 4.02, 9.796], [8.709, 3.404, 9.584], [10.017, 2.649, 1.254], [6.675, 2.464, 6.141], [3.927, 2.315, 4.691], [9.046, 2.067, 4.077], [7.325, 1.72, 0.602], [1.99, 1.629, 0.441], [7.764, 7.993, 8.175], [3.294, 7.74, 3.281], [4.816, 0.43, 1.463], [10.251, 7.533, 1.398], [3.245, 8.316, 9.266], [1.462, 7.353, 5.284]]}}, "structure_relaxed_by_dft": {"cubic_cell_side_angstrom": 10.638, "positions_angstrom": {"Al": [[0.193, 7.941, 9.502], [3.445, 10.112, 4.178], [2.5, 6.668, 0.888], [9.686, 9.747, 7.563], [2.716, 5.059, 4.881], [6.416, 8.122, 4.393], [4.007, 7.855, 6.297], [7.053, 5.161, 8.087], [5.408, 3.223, 2.659], [9.932, 0.007, 10.566], [0.138, 4.645, 5.624], [1.202, 1.049, 5.96], [10.244, 5.275, 9.745], [6.402, 0.688, 3.711]], "N": [[5.689, 2.221, 4.68], [3.966, 7.046, 1.91], [1.069, 2.284, 1.738], [8.344, 2.607, 5.584], [6.63, 0.934, 7.14], [6.444, 9.906, 4.809], [7.393, 3.313, 10.633], [8.582, 2.306, 8.309], [2.849, 1.034, 4.949], [5.753, 4.734, 1.695], [2.363, 6.609, 4.067], [6.073, 3.904, 7.032], [9.65, 3.194, 2.871], [6.066, 1.637, 1.783], [1.027, 0.538, 10.212], [8.999, 1.327, 0.798], [3.303, 4.646, 8.17], [10.122, 0.581, 6.605], [1.473, 5.816, 6.262], [10.109, 3.668, 10.515]], "O": [[10.611, 7.932, 4.993], [2.331, 2.74, 9.956], [9.871, 6.696, 0.01], [9.302, 7.402, 2.695], [8.119, 0.966, 3.452], [4.742, 3.442, 10.205], [4.278, 5.99, 6.09], [3.421, 0.953, 0.909], [9.616, 5.564, 4.77], [7.797, 9.288, 7.135], [1.325, 3.969, 4.297], [2.709, 5.187, 0.065], [3.161, 9.872, 8.96], [2.356, 8.548, 5.932], [6.052, 6.638, 3.575], [6.219, 5.465, 9.589], [0.03, 3.282, 6.703], [3.05, 7.317, 7.951], [6.481, 7.341, 1.107], [4.609, 7.828, 9.898], [0.831, 6.11, 8.793], [0.134, 1.682, 4.405], [8.003, 7.692, 4.925], [10.197, 8.951, 0.489], [6.751, 0.881, 9.935], [5.469, 9.774, 0.738], [4.703, 0.082, 3.058], [3.609, 3.657, 5.713], [0.671, 9.352, 8.392], [7.075, 8.522, 9.535], [7.142, 6.737, 7.435], [9.403, 7.971, 8.316], [4.401, 8.353, 4.483], [5.226, 8.937, 6.983], [1.04, 6.959, 1.768], [3.761, 3.146, 3.262], [8.902, 10.501, 9.035], [8.751, 4.863, 8.735], [1.997, 7.873, 10.219], [1.961, 1.001, 7.537], [2.493, 9.146, 3.088]], "Si": [[9.489, 2.138, 6.84], [6.396, 9.985, 6.447], [2.146, 5.885, 7.83], [4.488, 4.535, 6.888], [5.923, 8.381, 0.019], [0.674, 2.833, 3.292], [1.713, 0.006, 8.744], [9.329, 7.095, 4.333], [6.031, 4.326, 0.058], [5.546, 6.386, 2.083], [7.626, 0.911, 8.578], [3.288, 4.009, 9.789], [8.714, 3.399, 9.577], [10.021, 2.658, 1.249], [6.674, 2.473, 6.14], [3.917, 2.314, 4.687], [9.039, 2.082, 4.074], [7.332, 1.718, 0.598], [1.996, 1.622, 0.443], [7.761, 7.99, 8.169], [3.288, 7.74, 3.271], [4.826, 0.432, 1.463], [10.241, 7.531, 1.405], [3.244, 8.315, 9.264], [1.452, 7.356, 5.287]]}}, "run_times": ["melt and quench on the learned potential PET-MAD-S 1.6 (with VASP's single points, to correct its pressure), 6 runs (100 to 103 atoms): 4,399 to 6,010 s each on 4 vCPUs (AMD EPYC, Intel Xeon).", "r²SCAN+rVV10 relaxation in VASP, 6 runs (100 to 103 atoms): 173 to 779 s each on 16 vCPUs (AMD EPYC, Intel Xeon).", "r²SCAN response to a field in VASP, 4 runs (100 to 103 atoms): 546 to 1,316 s each on 16 vCPUs (AMD EPYC, Intel Xeon).", "r²SCAN+rVV10 force constants in VASP, 4 runs (100 to 103 atoms): 360 to 1,029 s each on 16 vCPUs (AMD EPYC, Intel Xeon).", "r²SCAN+rVV10 elastic constants in VASP, 6 runs (100 to 103 atoms): 430 to 974 s each on 16 vCPUs (AMD EPYC, Intel Xeon).", "HSE06 levels in VASP, 4 runs (100 to 103 atoms): 145 to 152 s each on 16 vCPUs (AMD EPYC).", "r²SCAN optical spectrum in VASP, 4 runs (100 to 103 atoms): 274 to 705 s each on 16 vCPUs (AMD EPYC, Intel Xeon)."]}